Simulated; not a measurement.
{"material": "amorphous Sc₃₈Ta₃₄Zr₂₈ oxide", "family": "amorphous high-κ oxides", "design": {"base": "Ta", "second": "Zr", "second_percent": 28, "third": "Sc", "third_percent": 38, "fourth": null, "fourth_percent": 0, "nitrogen": 0}, "nominal_atomic_percent": {"O": 66.44, "Sc": 12.75, "Ta": 11.41, "Zr": 9.4}, "method": "One cell of this glass, which learned potentials quenched from the melt and DFT then relaxed. One cell's values scatter about the glass's. Springs kept the hot anions from pairing. So fast a quench leaves more disorder than a real glass has, and the composition may really crystallise or unmix. VASP then calculated the cells in r²SCAN+rVV10 at one k-point, without spin. A cell counts as relaxed if no force is over 0.15 eV/Å. A learned potential proposes how the ions follow a strain or a field, and directions in which it slides are pinned. That can leave one cell's modulus a fifth too high. The moduli are Voigt's averages, an upper bound. Neighbours are counted within 1.32 times the cation's usual distance to its three nearest anions, and their means are over the cations. The mean bond length averages each kind of bond's median. The formation energy is from the elements' crystals and molecules, whose runs had their own cutoff and k-meshes, with no correction. The electrons' responses are plain r²SCAN's. The spectrum is of independent electrons on a finer mesh, with the empty bands raised by HSE06's shift. Tauc's line is fitted where α is 30,000 to 200,000 per cm, and no gap is given where it ends well below the cells' lowest transitions. The index is at 633 nm, from ε∞ in a finite field, with that spectrum's dispersion.", "check_against_measurements": {"summary": "Against measurements on dense films and bulk glasses of oxides and oxynitrides, this method's mean error, and its root-mean-square error in a change, were: density 1% low and 5% (45 cases); Young's modulus 18% low and 21% (29 cases); index 1% high and 3% (34 cases); dielectric constant κ 3% low and 37% (76 cases); Tauc gap 13% low and 23% (31 cases, and 1 with no value). Over amorphous materials of all sorts, they were 1% high and 2% for 50 bond lengths, and 1% high and 13% for 53 coordination numbers. No formation energy or thermal conductivity was compared.", "properties": {"density": {"bar": "met", "least_change_taken_as_resolved": "12%"}, "Young's modulus": {"bar": "missed, with an error in a change of 21% (23% among films), against a bar of 11% and 64% for predicting no change", "least_change_taken_as_resolved": "26%"}, "refractive index": {"bar": "missed, with an error in a change of 4.1% among films, against a bar of 3.5% and 19% for predicting no change", "least_change_taken_as_resolved": "7%"}, "dielectric constant κ": {"bar": "missed, with an error in a change of 37% (45% among films), against a bar of 15% and 90% for predicting no change", "least_change_taken_as_resolved": "57%"}, "Tauc gap": {"bar": "missed, with an error in a change of 23%, against a bar of 9% and 39% for predicting no change", "least_change_taken_as_resolved": "26%"}, "mean bond length": {"bar": "missed, with an error in a change of 2.7% among films, against a bar of 2% and 22% for predicting no change", "least_change_taken_as_resolved": "4%"}, "mean coordination number": {"bar": "missed, with an error in a change of 13% (15% among films), against a bar of 10% and 69% for predicting no change", "least_change_taken_as_resolved": "17%"}}}, "atoms_in_the_cell": {"O": 65, "Sc": 13, "Ta": 11, "Zr": 9}, "density_g_per_cm3": 6.113, "youngs_modulus_gpa": 133.608, "mean_coordination": 6.152, "mean_bond_length_angstrom": 2.074, "formation_energy_ev_per_atom": -3.483, "static_dielectric_constant": 19.775, "refractive_index": 2.152, "tauc_gap_ev": 4.981, "bulk_modulus_gpa": 121.446, "shear_modulus_gpa": 50.738, "electronic_dielectric_constant": 4.465, "hse06_gap_between_levels_at_gamma_ev": 4.871, "failures": [], "structure_from_the_learned_potential": {"cubic_cell_side_angstrom": 10.676, "positions_angstrom": {"O": [[6.078, 3.432, 6.921], [1.723, 2.568, 3.032], [9.608, 2.491, 3.602], [0.921, 10.406, 0.374], [6.579, 0.937, 6.261], [6.294, 5.953, 3.21], [9.505, 0.41, 5.15], [6.02, 0.906, 9.07], [8.709, 1.796, 8.9], [2.788, 0.151, 9.143], [3.485, 0.558, 1.664], [4.552, 8.928, 2.809], [6.592, 8.219, 7.567], [3.751, 3.788, 2.309], [10.407, 9.793, 8.537], [0.934, 10.617, 3.121], [6.539, 7.26, 10.644], [9.369, 2.703, 0.709], [0.403, 5.853, 0.164], [3.062, 5.332, 10.553], [3.651, 6.747, 1.929], [6.944, 8.77, 2.088], [4.779, 9.752, 7.308], [6.755, 3.51, 9.663], [8.215, 5.033, 6.822], [2.057, 8.914, 7.646], [9.285, 5.768, 3.561], [8.914, 0.041, 1.027], [8.368, 5.416, 1.073], [7.116, 2.984, 1.728], [5.674, 5.052, 0.789], [1.293, 8.165, 2.284], [4.241, 2.53, 0.004], [0.667, 1.869, 8.189], [1.502, 2.645, 0.231], [7.786, 0.151, 3.507], [3.743, 0.316, 4.679], [3.42, 1.77, 6.878], [8.572, 6.807, 9.297], [2.013, 7.962, 10.325], [5.843, 6.308, 5.703], [6.465, 9.178, 4.796], [8.573, 7.665, 5.627], [9.643, 8.755, 3.457], [4.68, 9.028, 10.219], [3.977, 7.042, 7.417], [8.372, 9.933, 6.815], [9.77, 8.267, 0.848], [2.612, 5.276, 6.017], [3.669, 4.006, 8.266], [0.738, 4.415, 8.508], [8.819, 2.428, 6.496], [0.111, 7.115, 7.86], [7.461, 3.907, 4.198], [0.657, 7.139, 5.093], [1.035, 0.395, 6.087], [5.628, 5.612, 8.903], [3.077, 8.559, 5.271], [8.956, 4.41, 9.225], [5.838, 1.836, 3.726], [1.294, 3.114, 5.422], [6.201, 0.468, 0.988], [7.757, 9.633, 9.194], [1.298, 5.657, 2.733], [4.432, 3.876, 4.802]], "Sc": [[4.922, 2.019, 5.572], [8.882, 3.869, 2.336], [4.518, 0.32, 10.383], [5.074, 8.153, 5.856], [2.808, 9.606, 3.451], [2.475, 4.245, 4.176], [10.537, 2.827, 9.759], [8.839, 8.22, 7.827], [1.978, 3.214, 7.298], [4.574, 5.066, 6.696], [2.036, 7.189, 6.575], [7.936, 8.882, 0.341], [7.923, 1.9, 4.625]], "Ta": [[10.428, 9.807, 1.693], [6.563, 10.382, 7.74], [2.784, 2.316, 1.481], [7.76, 3.425, 7.724], [8.372, 9.471, 4.81], [4.471, 4.277, 9.949], [10.362, 5.826, 9.139], [1.475, 9.543, 9.379], [2.051, 6.619, 1.045], [0.024, 7.009, 3.451], [7.359, 5.413, 10.271]], "Zr": [[5.608, 7.276, 1.883], [5.728, 3.916, 2.894], [5.201, 7.684, 8.912], [9.973, 0.739, 7.277], [7.665, 1.716, 0.146], [2.919, 10.515, 6.59], [5.866, 10.515, 2.892], [7.664, 5.818, 5.019], [0.512, 1.546, 4.35]]}}, "structure_relaxed_by_dft": {"cubic_cell_side_angstrom": 10.641, "positions_angstrom": {"O": [[6.07, 3.435, 6.89], [1.769, 2.521, 3.047], [9.577, 2.46, 3.553], [0.959, 10.362, 0.384], [6.568, 0.96, 6.215], [6.271, 5.928, 3.216], [9.474, 0.398, 5.116], [5.986, 0.914, 9.025], [8.671, 1.818, 8.852], [2.798, 0.147, 9.105], [3.585, 0.529, 1.694], [4.527, 8.849, 2.846], [6.574, 8.201, 7.541], [3.733, 3.789, 2.287], [10.375, 9.767, 8.511], [0.939, 10.55, 3.117], [6.541, 7.283, 10.595], [9.345, 2.744, 0.692], [0.352, 5.796, 0.22], [3.054, 5.289, 10.518], [3.617, 6.694, 1.984], [6.919, 8.695, 2.177], [4.755, 9.705, 7.299], [6.711, 3.532, 9.632], [8.229, 5.031, 6.808], [2.054, 8.881, 7.618], [9.257, 5.712, 3.56], [8.923, 0.14, 1.022], [8.318, 5.428, 1.085], [7.083, 2.968, 1.712], [5.639, 5.085, 0.792], [1.232, 8.101, 2.227], [4.288, 2.495, 0.029], [0.674, 1.873, 8.172], [1.541, 2.621, 0.245], [7.749, 0.159, 3.471], [3.744, 0.284, 4.66], [3.386, 1.784, 6.821], [8.537, 6.765, 9.216], [1.992, 7.882, 10.273], [5.828, 6.292, 5.694], [6.415, 9.2, 4.81], [8.545, 7.647, 5.6], [9.606, 8.719, 3.42], [4.641, 8.969, 10.247], [3.959, 7.01, 7.382], [8.343, 9.904, 6.779], [9.625, 8.302, 0.793], [2.595, 5.224, 6.022], [3.676, 3.972, 8.248], [0.753, 4.418, 8.499], [8.82, 2.436, 6.44], [0.119, 7.114, 7.841], [7.439, 3.887, 4.184], [0.669, 7.114, 5.069], [1.027, 0.395, 6.075], [5.611, 5.614, 8.873], [3.045, 8.511, 5.27], [8.929, 4.396, 9.197], [5.797, 1.837, 3.688], [1.247, 3.125, 5.394], [6.281, 0.33, 0.942], [7.73, 9.635, 9.144], [1.287, 5.602, 2.733], [4.421, 3.883, 4.779]], "Sc": [[4.896, 2.017, 5.54], [8.867, 3.869, 2.318], [4.518, 0.299, 10.341], [5.037, 8.12, 5.807], [2.779, 9.516, 3.459], [2.447, 4.248, 4.159], [10.548, 2.838, 9.747], [8.815, 8.207, 7.802], [1.969, 3.237, 7.257], [4.571, 5.047, 6.676], [2.012, 7.142, 6.578], [7.784, 9.04, 0.4], [7.89, 1.898, 4.587]], "Ta": [[10.379, 9.776, 1.675], [6.545, 10.354, 7.69], [2.825, 2.277, 1.495], [7.761, 3.415, 7.69], [8.336, 9.45, 4.774], [4.5, 4.243, 9.915], [10.325, 5.824, 9.123], [1.477, 9.497, 9.352], [2.047, 6.537, 1.034], [0.012, 6.975, 3.432], [7.345, 5.435, 10.225]], "Zr": [[5.573, 7.222, 1.869], [5.701, 3.916, 2.896], [5.175, 7.671, 8.88], [9.94, 0.754, 7.253], [7.63, 1.747, 0.141], [2.907, 10.476, 6.572], [5.806, 10.465, 2.903], [7.649, 5.796, 5.007], [0.511, 1.533, 4.329]]}}, "run_times": ["melt and quench on the learned potential PET-MAD-S 1.6 (with VASP's single points, to correct its pressure), 6 runs (98 to 101 atoms): 6,114 to 7,599 s each on 4 vCPUs (AMD EPYC).", "r²SCAN+rVV10 relaxation in VASP, 6 runs (98 to 101 atoms): 369 to 1,261 s each on 16 vCPUs (AMD EPYC).", "r²SCAN response to a field in VASP, 4 runs (98 to 101 atoms): 1,568 to 2,919 s each on 16 vCPUs (AMD EPYC, Intel Xeon).", "r²SCAN+rVV10 force constants in VASP, 4 runs (98 to 101 atoms): 530 to 969 s each on 16 vCPUs (AMD EPYC).", "r²SCAN+rVV10 elastic constants in VASP, 6 runs (98 to 101 atoms): 953 to 1,431 s each on 16 vCPUs (AMD EPYC).", "HSE06 levels in VASP, 4 runs (98 to 101 atoms): 218 to 714 s each on 16 vCPUs (AMD EPYC).", "r²SCAN optical spectrum in VASP, 4 runs (98 to 101 atoms): 467 to 1,326 s each on 16 vCPUs (AMD EPYC)."]}